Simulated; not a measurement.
{"formula": "Nb2PtAu", "space_group": "Cmmm", "property": "electric field gradients and quadrupole couplings", "method": {"name": "r²SCAN", "program": "dft", "known_error": "These runs use's own PAW data, which differ from the ground state's."}, "notes": ["The gradients are for atoms at rest. Vzz is the tensor's principal value of largest size. A coupling is the size of eQVzz/h, for the isotope's tabulated quadrupole moment Q (Stone, IAEA, INDC(NDS)-0833, 2021).", "Spin–orbit coupling is left out, which can move the gradients at and beside Pt and Au. In our tests it moved some heavy elements' by next to nothing, and Bi's in Bi₂Se₃ by over half.", "We haven't compared a gradient at Pt with measurement, so the known error doesn't cover it."], "caution": "Some of these results are doubtful; see the notes after them.", "structure": {"cell": {"a": 5.648, "b": 8.357, "c": 2.832}, "sites": [["Nb", "4e", 0.25, 0.25, 0], ["Pt", "2c", 0.5, 0, 0.5], ["Au", "2d", 0, 0, 0.5]], "relaxed_in": "r²SCAN", "starting_structure": "a calculated one from the Alexandria database"}, "values": {"sites": {"Nb": {"Vzz_1e21_V_per_m2": 3.11, "asymmetry": 0.06, "isotope": "93Nb", "quadrupole_coupling_size_MHz": 24.0, "highest_NQR_line_MHz": 4.01}, "Pt": {"Vzz_1e21_V_per_m2": -13.7, "asymmetry": 0.15}, "Au": {"Vzz_1e21_V_per_m2": -16.5, "asymmetry": 0.29, "Vzz_axis": "along b", "isotope": "197Au", "quadrupole_coupling_size_MHz": 219, "highest_NQR_line_MHz": 111}}}, "ground_state": {"method": "r²SCAN", "program": "dft", "energy_above_hull_meV_per_atom": 36, "magnetic_order": "none"}, "notes_on_the_results": {"notes": ["By Löwdin's projections in the DFT code, Au's d orbitals hold 9.50 electrons, and dxy + dx²−y² − (dxz + dyz)/2 − dz² is +0.05, with z along the axis of Vzz. These counts move charge from anions to cations, so they compare only between sites with like neighbours, and to about 0.03 electron. A positive imbalance makes Vzz more positive, but uneven p orbitals, which aren't counted, often outweigh it.", "The gradient at Pt is what is left of large parts that cancel.", "The gradient at Au is less sure than the known error says. Those of linear gold(I) were 11 to 38% too small, and those of square-planar gold(III) up to 1.9 mm/s off, most of all where the measured one is near zero.", "At Nb and Pt, a coarser mesh of k-points may change the gradient by up to a quarter, or by 0.04 × 10²¹ V/m² where it is small."]}, "run_times": {"this_property": ["r²SCAN single point with electric field gradients (4 atoms, 15,000 k-points): 2.8 min on 4 vCPUs (Intel Xeon).", "r²SCAN single point with electric field gradients on a coarser k-mesh as a check (4 atoms, 6,144 k-points): 27 s on 4 vCPUs (AMD EPYC).", "r²SCAN single point (4 atoms, 3,072 k-points): 33 s on 4 vCPUs (AMD EPYC).", "Together these used 15 vCPU-minutes."]}}